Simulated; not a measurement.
{"formula": "Mg(NO3)3", "space_group": "Cc", "property": "orbital make-up of the electronic states", "method": {"name": "r²SCAN, with Löwdin's projections of the states", "program": "our DFT code", "known_error": "In our tests on 61 crystals, our DFT code and VASP agreed within 0.05 eV on a centre and 1 point on a share nine times in ten, but another choice of orbitals often changes a share by 10 to 60% of itself, and typically moves a centre by 0.1 eV, or by 0.3 for an early metal's d and 0.7 for a metal's p."}, "notes": ["Our DFT code projects the states on free atoms' orbitals, made orthogonal by Löwdin's method, and our own script averages over energy, so counts and shares are approximate.", "A shell's centre is the mean energy of the middle 80% of its filled states, over all its element's atoms, and its marks are the means around their 10% and 90% points. Its count includes its share of the bonds, so a formally empty shell has one too.", "What a shell has below the lowest energy that is counted, as in the 2s bands of N, O and F, is left out, so its count can be short.", "Energies are from the Fermi level, and states are counted down to −12 eV. A shell may have gaps between its marks, so its centre is a mean and needn't be a level. Weight in a distant band can pull a mark far out, and the centre too.", "Densities of states are of both spins, and are converged to about 5%, except beside narrow peaks and in dips. Those at the Fermi level are averaged over about 0.1 eV, so beside a steep edge they take in its tail.", "The rest of the states lies in shells that aren't named, such as most elements' outer s, or in no orbital, as between the atoms. Most metals' empty p shells aren't projected on, so their neighbours' counts and shares take in part of that weight.", "The remaining notes are on the crystal's structure and ground state.", "r²SCAN can give a metal moments that are too large, or that the real one lacks, and can choose the wrong order."], "caution": "The crystal's structure or ground state is in some doubt; see the notes after the results.", "structure": {"cell": {"a": 13.819, "b": 6.774, "c": 8.842, "beta": 122.26}, "sites": [["Mg", "4a", 0, 0.2199, 0], ["N", "4a", 0.0671, 0.1684, 0.7185], ["N", "4a", 0.2491, 0.3878, 0.2039], ["N", "4a", 0.432, 0.0399, 0.7252], ["O", "4a", 0.0256, 0.1051, 0.8052], ["O", "4a", 0.0565, 0.0692, 0.5924], ["O", "4a", 0.1179, 0.3276, 0.7572], ["O", "4a", 0.1736, 0.2707, 0.1828], ["O", "4a", 0.2382, 0.5094, 0.582], ["O", "4a", 0.3382, 0.4017, 0.3563], ["O", "4a", 0.3603, 0.0629, 0.1023], ["O", "4a", 0.4681, 0.0029, 0.3857], ["O", "4a", 0.4718, 0.1928, 0.6979]], "relaxed_in": "r²SCAN", "starting_structure": "a calculated one from the Alexandria database"}, "values": {"filled_shells": {"N 2p": {"electrons_per_atom": 1.7, "centre_eV": -8.02, "lower_mark_eV": -8.6, "upper_mark_eV": -7.4}, "O 2p": {"electrons_per_atom": 4.5, "centre_eV": -3.44, "lower_mark_eV": -8.7, "upper_mark_eV": -0.9}}, "states_at_the_fermi_level_per_eV_per_atom": 0.45, "mean_states_per_eV_per_atom_in_ranges_from_the_fermi_level": {"−1.5 to 0 eV": 0.35, "−0.3 to 0 eV": 0.28, "0 to 0.3 eV": 0.25, "0 to 1.5 eV": 0.051}, "shares_at_the_fermi_level_percent": {"O 2p": 99, "the rest": 1}, "states_at_the_fermi_level_per_eV_per_atom_of_its_element": {"N 2p": 0.002, "O 2p": 0.65}}, "ground_state": {"method": "r²SCAN", "program": "our DFT code", "energy_above_hull_meV_per_atom": 94, "magnetic_order": "ferromagnetic", "kind_of_order_is_decided_in_this_method": false}, "notes_on_the_results": {"notes": ["Within 1.5 eV of the Fermi level the density of states, per eV and atom and averaged over about 0.1 eV, is highest (1.32) at the lower end of that range. Within 1.5 eV of the Fermi level it is lowest (0.000) at the upper end of that range.", "The remaining notes are on the crystal's structure and ground state.", "The magnetic order is undecided, since a rougher run with opposed spins, which are slight within the atomic spheres, ended near or below parallel spins and wasn't followed up.", "The ground state's Fermi level lies about 0.1 eV below a gap of about 3.6 eV, with 2 holes between them for every 26 atoms. The crystal's carriers and moments are those of holes in its anions' p bands. A functional without exact exchange spreads such holes too far, and so can a hybrid on the same symmetric structure. A real crystal would probably trap them, on single anions or in bonds between two, and not be a magnetic metal."]}, "run_times": {"this_property": ["Our DFT code, r²SCAN single point with density of states (26 atoms, 7×7×7 k-mesh, 12×12×12 k-mesh for the density of states, spin-polarised): 15 min on 16 vCPUs (AMD EPYC)."]}}